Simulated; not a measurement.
{"formula": "In9Ga2Sn", "space_group": "P4/mmm", "property": "electric field gradients and quadrupole couplings", "method": {"name": "r²SCAN", "program": "dft", "known_error": "In our tests on 74 crystals, 83 quadrupole couplings of various elements lay typically 10% from the measured ones, and within 25% four times in five, though small ones can be far off."}, "notes": ["The gradients are for atoms at rest. Vzz is the tensor's principal value of largest size. A coupling is the size of eQVzz/h, for the isotope's tabulated quadrupole moment Q (Stone, IAEA, INDC(NDS)-0833, 2021). A site's number counts its element's sites in the structure's order.", "Spin–orbit coupling is left out, which can move the gradients at and beside In and Sn. In our tests it moved some heavy elements' by next to nothing, and Bi's in Bi₂Se₃ by over half.", "The remaining notes are on the crystal's structure and ground state.", "r²SCAN puts grey tin, the reference for Sn, about 0.1 eV per atom too far below white tin, the metal (against the real difference in Mehl et al., arXiv:2010.07168). So a metal's formation energy can be about 0.1 eV too high for each Sn atom, as our fit to measured intermetallics also finds, with a wide scatter. That changes its energy above the hull only where elemental Sn is a competing phase."], "caution": "Some of these results are doubtful; see the notes after them.", "values": {"sites": {"In1": {"Vzz_1e21_V_per_m2": 4.91, "asymmetry": 0.03, "isotope": "115In", "quadrupole_coupling_size_MHz": 91.7, "highest_NQR_line_MHz": 15.3}, "In2": {"Vzz_1e21_V_per_m2": 2.27, "asymmetry": 0.36, "isotope": "115In", "quadrupole_coupling_size_MHz": 42.3, "highest_NQR_line_MHz": 6.98}, "In3": {"Vzz_1e21_V_per_m2": 1.19, "asymmetry": 0.15, "isotope": "115In", "quadrupole_coupling_size_MHz": 22.2, "highest_NQR_line_MHz": 3.69}, "In4": {"Vzz_1e21_V_per_m2": 3.27, "asymmetry": 0.14, "isotope": "115In", "quadrupole_coupling_size_MHz": 61.0, "highest_NQR_line_MHz": 10.1}, "Ga": {"Vzz_1e21_V_per_m2": 1.12, "asymmetry": 0.1, "Vzz_axis": "along c", "isotope": "69Ga", "quadrupole_coupling_size_MHz": 4.62, "highest_NQR_line_MHz": 2.31}, "Sn": {"Vzz_1e21_V_per_m2": 5.82, "asymmetry": 0.02}}}, "structure": {"cell": {"a": 4.519, "c": 14.726}, "sites": [["In", "1a", 0, 0, 0], ["In", "2e", 0, 0.5, 0.5], ["In", "2g", 0, 0, 0.3381], ["In", "4i", 0, 0.5, 0.176], ["Ga", "2h", 0.5, 0.5, 0.3406], ["Sn", "1c", 0.5, 0.5, 0]], "relaxed_in": "r²SCAN", "starting_structure": "a calculated one from the Alexandria database"}, "ground_state": {"method": "r²SCAN", "program": "dft", "energy_above_hull_meV_per_atom": 60, "magnetic_order": "none"}, "notes_on_the_results": {"notes": ["At Ga, a coarser mesh of k-points changes the gradient by 24%.", "By Löwdin's projections, Ga's p orbital along the axis of Vzz holds 0.55 electrons, and the two across it 0.57 each on average. These counts move charge from anions to cations, so they compare only between sites with like neighbours, and to about 0.03 electron. In our tests an imbalance of under 0.2 electron followed the gradient poorly.", "At In1, In2, In3, In4 and Sn, a coarser mesh of k-points may change the gradient by up to a quarter, or by 0.04 × 10²¹ V/m² where it is small.", "The remaining notes are on the crystal's structure and ground state.", "The crystal's relaxation began in space group P2/m with 12 atoms in the primitive cell, and ended within 0.03 Å of the higher symmetry of space group P4/mmm."]}, "run_times": {"this_property": ["r²SCAN single point with electric field gradients, 2 runs (12 atoms): 15 s (288 k-points) and 28 s (600 k-points) on 16 vCPUs (Intel Xeon).", "r²SCAN single point (12 atoms, 324 k-points): 34 s on 16 vCPUs (Intel Xeon).", "Together these used 21 vCPU-minutes."]}}